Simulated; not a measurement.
{"formula": "YFe2Ge2", "space_group": "I4/mmm", "property": "surface energy and work function", "of": {"face": "(1 0 1)", "termination": "half a plane of Y, with Fe at 0.92 Å beneath it as cut"}, "method": {"name": "r²SCAN on a slab", "program": "dft", "known_error": "In our r²SCAN tests on four faces of Fe and Ni, work functions were 0.25 to 1.0 eV too low, and Fe's mean surface energy matched measurement; other magnets' are untested."}, "notes": ["The slab was started in the crystal's magnetic order, and no other was tried at the face.", "The surface stress is rough: in our test on one face of a metal, it went from 0.8 to 1.9 N/m with the mesh and the thickness.", "The moments are sizes, for each element's outermost atoms, however deep those lie. Each is within a sphere whose radius is about 0.4 of its atom's shortest bond, so a change in that bond at the face changes the value by that alone.", "The cut leaves half of one plane on each side, and a face that ends in a whole plane can have very different values.", "The cut breaks 17.7 Y–Fe (3.35 Å), 17.7 Y–Ge (3.04 Å), 8.8 Fe–Fe (2.77 Å) and 8.8 Fe–Ge (2.45 Å) bonds per nm², for the two new faces together.", "The slab is bare and stoichiometric. A learned potential (PET-OMat) chose its cut and starting positions, from which r²SCAN relaxed it. A reconstruction may have been missed, and no other thickness was tried.", "The remaining notes are on the crystal's structure and ground state.", "r²SCAN can give a metal moments that are too large, or that the real one lacks, and can choose the wrong order."], "structure": {"cell": {"a": 3.919, "c": 10.878}, "sites": [["Y", "2a", 0, 0, 0], ["Fe", "4d", 0, 0.5, 0.25], ["Ge", "4e", 0, 0, 0.3857]], "relaxed_in": "r²SCAN", "starting_structure": "a calculated one from the Materials Project", "slab": {"atoms": 30, "thickness_A": 11.1, "surface_cell": {"a": 6.1, "b": 7.84, "gamma": 71.3}}}, "values": {"surface_energy_J_per_m2": 1.66, "work_function_eV": 2.8, "tensile_surface_stress_averaged_over_directions_N_per_m": -0.2, "outer_atoms_move_out_from_slab_middle_A": {"Y": -0.31}, "moment_within_spheres_of_topmost_atoms_μB": {"Fe": 2.61}, "their_moment_within_spheres_in_the_crystal_μB": {"Fe": 2.77}}, "ground_state": {"method": "r²SCAN", "program": "dft", "energy_above_hull_meV_per_atom": 0, "magnetic_order": "ferromagnetic"}, "notes_on_the_results": {"notes": ["Another cut of this face gives 1.65 J/m², as the mean of its two sides."]}, "run_times": {"this_property": ["The learned potential PET-OMat, first guess at the structure, which DFT may not use (5 atoms): 9 s on 4 vCPUs (AMD EPYC).", "The learned potential PET-OMat, screening and relaxations of candidate slabs, 3 runs (at most 96 atoms): from 27 s (1 face) to 2.2 min (12 faces) on 16 vCPUs (AMD EPYC), summing to 3.2 min.", "r²SCAN relaxation in a fixed cell, 5 runs (spin-polarised, cell with vacuum): from 38 s (15 atoms, 100 k-points, 5 steps) to 2.7 min (25 atoms, 50 k-points, 6 steps) on 16 vCPUs (AMD EPYC), summing to 8.3 min.", "r²SCAN single point, 8 runs (spin-polarised): from 31 s (5 atoms, 3,528 k-points) to 2.2 min (25 atoms, 98 k-points, cell with vacuum) on 16 vCPUs (AMD EPYC), summing to 10 min.", "r²SCAN single point, 2 runs (5 atoms, spin-polarised): 63 s (2,352 k-points) and 2.5 min (2,450 k-points) on 4 vCPUs (AMD EPYC).", "Together these used 6.1 vCPU-hours.", "These runs were for 5 cuts of its faces together."]}}